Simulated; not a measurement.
{"material": "amorphous AlTaO₄ on GaAs", "family": "amorphous insulators on silicon, germanium and other cubic channels", "design": {"channel": "GaAs", "host": "Al", "guest": "Ta", "share": 0.5, "nitrogen": 0}, "what": "one periodic stack of amorphous AlTaO₄ and GaAs(001), with two interfaces", "formula": "Al23Ga48Ta23As40O104", "method": "A stack is periodic, with two abrupt interfaces on GaAs(001), and has no native oxide, interlayer, hydrogen or fixed charge. Both of the channel's faces end in Ga. The insulator has just enough extra anions to take the electrons of the faces' cut bonds. The insulator was melted and quenched between the faces by the learned potential PET-MAD, with every mass set to 25 u, under restraints that keep the channel whole, its back bonds free of anions, the anions apart and the film unpolarised. Then r²SCAN relaxed it for up to about eight steps at one k-point, with the channel's inner planes held, and lined up the two sides by the potentials at their atoms. The insulator's edges are medians over 6 cells of the glass alone, which PET-MAD quenched and r²SCAN relaxed. They are from PBE0 with 1/ε∞ of exact exchange, in one snapshot of PET-MAD's zero-point and 300 K vibrations. The channel's edges are HSE06's at r²SCAN's lattice, with the valence edge raised as spin–orbit coupling raises r²SCAN's. The code is our DFT code, but for the channel's lattice and spin–orbit shift and the glass's ε∞, which are VASP's.", "check_against_measurements": {"summary": "This method failed its check, against internal photoemission from one group on 12 channels and photoemission from seven groups on silicon. Between channels, a change in the insulator's conduction edge over the channel's valence edge was 0.68 eV off (root mean square), where 0.5 was allowed and predicting no change gives 0.70. A change of insulator was 0.69 eV off for electrons, against 0.64, and 0.87 for holes, against 0.92. Without silica, both were about twice as far off as predicting no change. Against internal photoemission, the conduction edges of insulators other than silica lay 0.5 eV too low on silicon, on average, and 0.5 eV too high on germanium. Barriers for holes were 0.7 eV too high on average, and Al₂O₃'s and HfO₂'s on silicon 0.9 to 2.3 eV too high. Nine of the alloy channels weren't compared, SiGe among them. The channel's gap, which the barrier for electrons subtracts, is unchecked, as are the density, the permittivity and the bonds.", "properties": {}}, "caveats": ["The potential feels no long-range field, and it sets where the ions near the interface end up, and so the interface's dipole. Melting eight pairs again in r²SCAN moved their mean barriers by up to 0.7 eV, and the standard errors leave that out.", "A stack has a gap if r²SCAN gives it over 0.3 eV at its one k-point. The others are averaged in, and the mean is unsound if they are the majority.", "By our own rule, a cell is partly crystallised if its cations' strongest Bragg peak is over half a perfect crystal's. Glassy ones have 0.15 to 0.4 of it, and some lie between.", "The hybrid's gaps of these glasses can miss those of real films by about 2 eV either way. Silica's is 9.9 eV against a measured 8.9 (Afanas'ev and Stesmans, 2000)."], "against_photoemission": "This very pair wasn't compared. In the check's Al₂O₃ on GaAs, the insulator's conduction edge over the channel's valence edge is 0.12 eV below one group's measured value, and the barrier for holes is 1.19 eV above what follows from that group's gap of the insulator. In the check's AlLaO₃ on GaAs, the insulator's conduction edge over the channel's valence edge is 0.48 eV above one group's measured value, and the barrier for holes is 0.13 eV below what follows from that group's gap of the insulator. This design may miss by another amount.", "this_stack": {"electron_barrier_ev": 1.235, "hole_barrier_ev": 3.894, "r2scan_gap_at_one_k_point_ev": 1.521}, "mean_of_all_stacks": {"electron_barrier_ev": 1.61, "hole_barrier_ev": 3.52, "percent_with_a_gap": 100.0}, "partly_crystallised": false, "strongest_bragg_peak_of_the_cations": 0.19, "mean_atom_of_the_channel_faces": {"bonds_to_insulator_anions": 2.0, "bonds_to_insulator_cations": 0.062, "bonds_along_the_face": 0.0, "share_with_under_four_bonds": 0.0}, "largest_force_left_ev_angstrom": 0.069, "quench_ps": 13.8, "structure_from_learned_potential": {"lattice_angstrom": [[11.336, 0.0, 0.0], [0.0, 11.336, 0.0], [0.0, 0.0, 32.435]], "sites_fractional": [["Ga", 0.9973, 0.9722, 0.4478], ["Ga", 0.2621, 0.2971, 0.4341], ["Ga", 0.029, 0.5217, 0.4273], ["Ga", 0.2336, 0.7082, 0.4327], ["Ga", 0.5256, 0.0172, 0.4311], ["Ga", 0.735, 0.2054, 0.4452], ["Ga", 0.4904, 0.4804, 0.4454], ["Ga", 0.7652, 0.7785, 0.4306], ["As", 0.1318, 0.3833, 0.3848], ["As", 0.3745, 0.1368, 0.3962], ["As", 0.1271, 0.8695, 0.3969], ["As", 0.3852, 0.6113, 0.3923], ["As", 0.6263, 0.3621, 0.4006], ["As", 0.8872, 0.1181, 0.4], ["As", 0.6271, 0.8811, 0.3864], ["As", 0.8747, 0.6317, 0.3919], ["Ga", 0.9986, 0.2474, 0.3503], ["Ga", 0.2502, 0.0013, 0.3526], ["Ga", 0.0022, 0.7544, 0.3494], ["Ga", 0.2597, 0.5059, 0.3456], ["Ga", 0.5013, 0.2544, 0.351], ["Ga", 0.76, 0.008, 0.3491], ["Ga", 0.4979, 0.7463, 0.3486], ["Ga", 0.746, 0.4961, 0.3526], ["As", 0.125, 0.125, 0.3058], ["As", 0.375, 0.375, 0.3058], ["As", 0.125, 0.625, 0.3058], ["As", 0.375, 0.875, 0.3058], ["As", 0.625, 0.125, 0.3058], ["As", 0.875, 0.375, 0.3058], ["As", 0.625, 0.625, 0.3058], ["As", 0.875, 0.875, 0.3058], ["Ga", 0.0, 0.0, 0.2621], ["Ga", 0.25, 0.25, 0.2621], ["Ga", 0.0, 0.5, 0.2621], ["Ga", 0.25, 0.75, 0.2621], ["Ga", 0.5, 0.0, 0.2621], ["Ga", 0.75, 0.25, 0.2621], ["Ga", 0.5, 0.5, 0.2621], ["Ga", 0.75, 0.75, 0.2621], ["As", 0.125, 0.375, 0.2184], ["As", 0.375, 0.125, 0.2184], ["As", 0.125, 0.875, 0.2184], ["As", 0.375, 0.625, 0.2184], ["As", 0.625, 0.375, 0.2184], ["As", 0.875, 0.125, 0.2184], ["As", 0.625, 0.875, 0.2184], ["As", 0.875, 0.625, 0.2184], ["Ga", 0.0, 0.25, 0.1748], ["Ga", 0.25, 0.0, 0.1748], ["Ga", 0.0, 0.75, 0.1748], ["Ga", 0.25, 0.5, 0.1748], ["Ga", 0.5, 0.25, 0.1748], ["Ga", 0.75, 0.0, 0.1748], ["Ga", 0.5, 0.75, 0.1748], ["Ga", 0.75, 0.5, 0.1748], ["As", 0.125, 0.125, 0.1311], ["As", 0.375, 0.375, 0.1311], ["As", 0.125, 0.625, 0.1311], ["As", 0.375, 0.875, 0.1311], ["As", 0.625, 0.125, 0.1311], ["As", 0.875, 0.375, 0.1311], ["As", 0.625, 0.625, 0.1311], ["As", 0.875, 0.875, 0.1311], ["Ga", 0.9966, 0.0037, 0.0853], ["Ga", 0.2549, 0.2516, 0.0844], ["Ga", 0.0052, 0.495, 0.0893], ["Ga", 0.2435, 0.7587, 0.0872], ["Ga", 0.4916, 0.0115, 0.087], ["Ga", 0.7452, 0.2533, 0.0869], ["Ga", 0.5035, 0.5002, 0.0856], ["Ga", 0.7497, 0.7517, 0.0861], ["As", 0.1324, 0.3839, 0.0419], ["As", 0.3852, 0.1408, 0.0362], ["As", 0.1279, 0.8905, 0.0397], ["As", 0.3751, 0.6368, 0.0464], ["As", 0.6363, 0.382, 0.0402], ["As", 0.8711, 0.1347, 0.0425], ["As", 0.6209, 0.8932, 0.0453], ["As", 0.8856, 0.618, 0.0471], ["Ga", 0.9999, 0.2638, 0.0002], ["Ga", 0.2607, 0.0151, 0.9922], ["Ga", 0.0261, 0.7283, 0.0053], ["Ga", 0.2422, 0.5329, 0.0006], ["Ga", 0.532, 0.2626, 0.9883], ["Ga", 0.722, 0.0343, 0.9993], ["Ga", 0.4688, 0.7937, 0.0067], ["Ga", 0.7928, 0.4857, 0.9965], ["O", 0.0268, 0.3305, 0.6326], ["O", 0.0852, 0.1469, 0.9743], ["O", 0.2971, 0.9035, 0.6894], ["Al", 0.1084, 0.633, 0.7797], ["Ta", 0.5929, 0.7639, 0.6746], ["O", 0.4685, 0.325, 0.9432], ["Ta", 0.3285, 0.9002, 0.9103], ["O", 0.97, 0.9403, 0.9273], ["O", 0.8214, 0.0913, 0.6852], ["O", 0.7559, 0.7401, 0.6895], ["Al", 0.4894, 0.9032, 0.8401], ["Ta", 0.9087, 0.718, 0.711], ["Ta", 0.7593, 0.1107, 0.6254], ["O", 0.5938, 0.5671, 0.6833], ["O", 0.1966, 0.3454, 0.5751], ["O", 0.7534, 0.943, 0.954], ["Al", 0.7015, 0.4918, 0.9024], ["O", 0.4022, 0.9018, 0.6084], ["O", 0.0044, 0.6974, 0.6682], ["O", 0.0665, 0.0715, 0.8789], ["Ta", 0.2284, 0.4183, 0.7411], ["O", 0.4056, 0.7042, 0.5535], ["O", 0.2727, 0.2655, 0.7549], ["O", 0.8169, 0.9921, 0.5452], ["O", 0.8989, 0.7345, 0.969], ["O", 0.0398, 0.574, 0.8245], ["O", 0.0583, 0.3117, 0.7443], ["O", 0.8609, 0.4106, 0.7898], ["O", 0.2055, 0.0261, 0.5959], ["O", 0.0626, 0.1282, 0.688], ["O", 0.3434, 0.9426, 0.8542], ["O", 0.6568, 0.1609, 0.9668], ["O", 0.8458, 0.9719, 0.8009], ["O", 0.7109, 0.533, 0.9537], ["O", 0.6739, 0.365, 0.7375], ["O", 0.9477, 0.7688, 0.8834], ["Ta", 0.8493, 0.4225, 0.5012], ["O", 0.9907, 0.7427, 0.764], ["Al", 0.6907, 0.516, 0.7194], ["O", 0.3639, 0.7192, 0.9111], ["O", 0.3591, 0.489, 0.7187], ["O", 0.4421, 0.9034, 0.7736], ["O", 0.5382, 0.746, 0.8391], ["O", 0.5753, 0.9038, 0.7046], ["O", 0.4363, 0.9424, 0.4682], ["O", 0.8859, 0.1826, 0.8295], ["O", 0.9573, 0.3718, 0.5446], ["Ta", 0.7036, 0.6343, 0.5215], ["O", 0.743, 0.3378, 0.904], ["Al", 0.4678, 0.5662, 0.5391], ["O", 0.033, 0.3449, 0.8837], ["O", 0.5563, 0.7242, 0.9661], ["O", 0.8207, 0.6792, 0.8239], ["Ta", 0.2836, 0.3254, 0.5242], ["Al", 0.374, 0.7461, 0.6042], ["O", 0.9544, 0.4129, 0.4592], ["Al", 0.0216, 0.2046, 0.8555], ["O", 0.6712, 0.5057, 0.8446], ["O", 0.6043, 0.9867, 0.8153], ["O", 0.109, 0.5688, 0.6118], ["Ta", 0.965, 0.2561, 0.5844], ["Al", 0.0559, 0.8936, 0.8816], ["O", 0.9358, 0.8988, 0.7163], ["Al", 0.0363, 0.2804, 0.6873], ["O", 0.9871, 0.7904, 0.5838], ["Al", 0.9023, 0.3723, 0.9151], ["Ta", 0.7181, 0.9267, 0.5065], ["O", 0.7584, 0.2861, 0.4932], ["O", 0.6578, 0.217, 0.663], ["O", 0.8303, 0.551, 0.5432], ["Ta", 0.7409, 0.1022, 0.8238], ["O", 0.384, 0.4433, 0.5444], ["Al", 0.2208, 0.6554, 0.9256], ["Ta", 0.7039, 0.4048, 0.8007], ["O", 0.6228, 0.0594, 0.6008], ["O", 0.6581, 0.2533, 0.8143], ["O", 0.6038, 0.5839, 0.5633], ["O", 0.2246, 0.7349, 0.7618], ["O", 0.0911, 0.008, 0.4913], ["Al", 0.9317, 0.6273, 0.8594], ["O", 0.3369, 0.727, 0.4759], ["O", 0.2551, 0.0313, 0.9349], ["Ta", 0.8373, 0.8225, 0.9285], ["Al", 0.1382, 0.2038, 0.774], ["O", 0.5085, 0.8862, 0.8983], ["O", 0.4578, 0.6833, 0.6423], ["O", 0.9441, 0.1121, 0.6202], ["Ta", 0.9753, 0.0029, 0.6671], ["O", 0.1293, 0.2684, 0.8228], ["O", 0.7956, 0.2396, 0.5898], ["O", 0.867, 0.5175, 0.8911], ["Al", 0.2488, 0.9194, 0.6343], ["O", 0.7108, 0.0936, 0.8789], ["O", 0.5594, 0.9054, 0.5377], ["Ta", 0.9892, 0.9238, 0.7805], ["O", 0.4455, 0.7061, 0.7154], ["Al", 0.8594, 0.8661, 0.5804], ["O", 0.7634, 0.7854, 0.5459], ["Al", 0.9446, 0.4309, 0.7434], ["Ta", 0.1812, 0.0524, 0.5399], ["Ta", 0.3994, 0.8382, 0.5096], ["O", 0.8295, 0.9408, 0.6284], ["O", 0.1693, 0.3779, 0.6827], ["O", 0.0685, 0.8787, 0.8266], ["O", 0.8806, 0.315, 0.705], ["O", 0.6419, 0.556, 0.7703], ["Ta", 0.735, 0.2133, 0.7126], ["O", 0.1224, 0.6176, 0.4557], ["O", 0.0924, 0.906, 0.6495], ["Al", 0.408, 0.4432, 0.918], ["O", 0.0522, 0.1555, 0.5507], ["Al", 0.5474, 0.9293, 0.593], ["O", 0.8503, 0.8964, 0.464], ["O", 0.1448, 0.6527, 0.9755], ["O", 0.9152, 0.3855, 0.9709], ["O", 0.8973, 0.1916, 0.9238], ["Al", 0.74, 0.1894, 0.9207], ["O", 0.2224, 0.4909, 0.7962], ["O", 0.658, 0.0593, 0.468], ["O", 0.7517, 0.5394, 0.4736], ["O", 0.3378, 0.4908, 0.6382], ["O", 0.5308, 0.5425, 0.9027], ["O", 0.71, 0.7389, 0.8999], ["O", 0.3092, 0.1602, 0.5291], ["O", 0.078, 0.0605, 0.7708], ["O", 0.2681, 0.9045, 0.5311], ["Al", 0.598, 0.9453, 0.7588], ["O", 0.0723, 0.53, 0.739], ["O", 0.1714, 0.3138, 0.4833], ["O", 0.3073, 0.525, 0.9485], ["O", 0.1425, 0.5663, 0.8906], ["Al", 0.0156, 0.0898, 0.931], ["O", 0.6751, 0.8054, 0.7697], ["O", 0.3806, 0.3683, 0.4669], ["Al", 0.4316, 0.5637, 0.6775], ["Ta", 0.5417, 0.7149, 0.911], ["O", 0.3086, 0.4096, 0.8747], ["O", 0.6793, 0.0972, 0.7515], ["Ta", 0.1886, 0.437, 0.6254], ["O", 0.2287, 0.7662, 0.6176], ["O", 0.533, 0.5718, 0.49], ["Ta", 0.6683, 0.6878, 0.808], ["O", 0.1767, 0.8165, 0.9059], ["O", 0.3685, 0.8852, 0.975], ["O", 0.6231, 0.8249, 0.6233], ["Ta", 0.1616, 0.4423, 0.8532], ["Al", 0.0781, 0.7253, 0.6189], ["O", 0.6703, 0.7723, 0.4787], ["Ta", 0.3443, 0.8204, 0.7359], ["O", 0.8453, 0.5508, 0.7218]]}, "structure_after_r2scan": {"lattice_angstrom": [[11.336, 0.0, 0.0], [0.0, 11.336, 0.0], [0.0, 0.0, 32.435]], "sites_fractional": [["Ga", 0.9995, 0.967, 0.4508], ["Ga", 0.2606, 0.2909, 0.4345], ["Ga", 0.0163, 0.505, 0.424], ["Ga", 0.208, 0.702, 0.4315], ["Ga", 0.5234, 0.9973, 0.4317], ["Ga", 0.7235, 0.1957, 0.4445], ["Ga", 0.4757, 0.4933, 0.4462], ["Ga", 0.7728, 0.7808, 0.4302], ["As", 0.132, 0.3735, 0.3838], ["As", 0.3733, 0.1267, 0.3994], ["As", 0.118, 0.8684, 0.3962], ["As", 0.3755, 0.6191, 0.3936], ["As", 0.6161, 0.3627, 0.4024], ["As", 0.8853, 0.116, 0.4015], ["As", 0.6342, 0.8779, 0.3849], ["As", 0.8687, 0.6261, 0.3913], ["Ga", 0.9942, 0.2425, 0.35], ["Ga", 0.248, 0.9982, 0.3527], ["Ga", 0.9971, 0.7507, 0.3488], ["Ga", 0.2577, 0.5045, 0.3461], ["Ga", 0.4974, 0.2501, 0.352], ["Ga", 0.7628, 0.0092, 0.3486], ["Ga", 0.4974, 0.7459, 0.3489], ["Ga", 0.7393, 0.491, 0.3523], ["As", 0.125, 0.125, 0.3058], ["As", 0.375, 0.375, 0.3058], ["As", 0.125, 0.625, 0.3058], ["As", 0.375, 0.875, 0.3058], ["As", 0.625, 0.125, 0.3058], ["As", 0.875, 0.375, 0.3058], ["As", 0.625, 0.625, 0.3058], ["As", 0.875, 0.875, 0.3058], ["Ga", 0.0, 0.0, 0.2621], ["Ga", 0.25, 0.25, 0.2621], ["Ga", 0.0, 0.5, 0.2621], ["Ga", 0.25, 0.75, 0.2621], ["Ga", 0.5, 0.0, 0.2621], ["Ga", 0.75, 0.25, 0.2621], ["Ga", 0.5, 0.5, 0.2621], ["Ga", 0.75, 0.75, 0.2621], ["As", 0.125, 0.375, 0.2184], ["As", 0.375, 0.125, 0.2184], ["As", 0.125, 0.875, 0.2184], ["As", 0.375, 0.625, 0.2184], ["As", 0.625, 0.375, 0.2184], ["As", 0.875, 0.125, 0.2184], ["As", 0.625, 0.875, 0.2184], ["As", 0.875, 0.625, 0.2184], ["Ga", 0.0, 0.25, 0.1748], ["Ga", 0.25, 0.0, 0.1748], ["Ga", 0.0, 0.75, 0.1748], ["Ga", 0.25, 0.5, 0.1748], ["Ga", 0.5, 0.25, 0.1748], ["Ga", 0.75, 0.0, 0.1748], ["Ga", 0.5, 0.75, 0.1748], ["Ga", 0.75, 0.5, 0.1748], ["As", 0.125, 0.125, 0.1311], ["As", 0.375, 0.375, 0.1311], ["As", 0.125, 0.625, 0.1311], ["As", 0.375, 0.875, 0.1311], ["As", 0.625, 0.125, 0.1311], ["As", 0.875, 0.375, 0.1311], ["As", 0.625, 0.625, 0.1311], ["As", 0.875, 0.875, 0.1311], ["Ga", 0.9967, 0.0027, 0.0856], ["Ga", 0.2547, 0.2493, 0.0848], ["Ga", 0.0057, 0.4932, 0.0896], ["Ga", 0.2436, 0.7572, 0.0873], ["Ga", 0.4935, 0.0085, 0.0875], ["Ga", 0.7451, 0.2522, 0.0871], ["Ga", 0.504, 0.4981, 0.0863], ["Ga", 0.7506, 0.7493, 0.0868], ["As", 0.1288, 0.3778, 0.0421], ["As", 0.3837, 0.1344, 0.037], ["As", 0.1249, 0.8855, 0.0396], ["As", 0.3725, 0.63, 0.0469], ["As", 0.6326, 0.3782, 0.0405], ["As", 0.8668, 0.1284, 0.0429], ["As", 0.6197, 0.885, 0.0459], ["As", 0.8798, 0.6117, 0.0477], ["Ga", 0.9939, 0.2576, 0.0011], ["Ga", 0.2641, 0.0019, 0.9939], ["Ga", 0.0198, 0.7222, 0.0065], ["Ga", 0.2369, 0.5267, 0.002], ["Ga", 0.5251, 0.2536, 0.9905], ["Ga", 0.7172, 0.0257, 0.0001], ["Ga", 0.4679, 0.7838, 0.0075], ["Ga", 0.7868, 0.4794, 0.9967], ["O", 0.0258, 0.3075, 0.631], ["O", 0.0746, 0.1415, 0.9739], ["O", 0.2896, 0.8881, 0.6925], ["Al", 0.1001, 0.6168, 0.7811], ["Ta", 0.5811, 0.7463, 0.6753], ["O", 0.4608, 0.3151, 0.9454], ["Ta", 0.3219, 0.8914, 0.9109], ["O", 0.9584, 0.9299, 0.9286], ["O", 0.8153, 0.0804, 0.6854], ["O", 0.7427, 0.7219, 0.6924], ["Al", 0.4776, 0.8878, 0.8392], ["Ta", 0.8967, 0.7036, 0.7131], ["Ta", 0.7487, 0.0935, 0.6256], ["O", 0.5833, 0.5495, 0.6848], ["O", 0.1946, 0.3556, 0.5725], ["O", 0.7429, 0.933, 0.9545], ["Al", 0.692, 0.4815, 0.9033], ["O", 0.397, 0.8829, 0.6133], ["O", 0.9905, 0.686, 0.6697], ["O", 0.0584, 0.06, 0.881], ["Ta", 0.218, 0.4008, 0.7424], ["O", 0.3987, 0.6851, 0.5571], ["O", 0.2607, 0.2475, 0.7558], ["O", 0.811, 0.9865, 0.5478], ["O", 0.889, 0.7277, 0.9708], ["O", 0.0317, 0.5603, 0.8262], ["O", 0.048, 0.2953, 0.7456], ["O", 0.8524, 0.3938, 0.7914], ["O", 0.201, 0.9988, 0.5962], ["O", 0.052, 0.1132, 0.6883], ["O", 0.3336, 0.9309, 0.8546], ["O", 0.65, 0.1527, 0.9689], ["O", 0.8367, 0.957, 0.803], ["O", 0.7037, 0.5276, 0.9541], ["O", 0.6672, 0.351, 0.7385], ["O", 0.9404, 0.7556, 0.8855], ["Ta", 0.8379, 0.4044, 0.5], ["O", 0.9832, 0.7275, 0.7654], ["Al", 0.6831, 0.5023, 0.7205], ["O", 0.3561, 0.7101, 0.9125], ["O", 0.3515, 0.4673, 0.7205], ["O", 0.4349, 0.8845, 0.7766], ["O", 0.5272, 0.7311, 0.8397], ["O", 0.561, 0.8841, 0.7066], ["O", 0.4585, 0.8751, 0.4599], ["O", 0.8765, 0.1679, 0.8311], ["O", 0.9353, 0.3501, 0.5453], ["Ta", 0.7171, 0.6292, 0.5225], ["O", 0.7309, 0.3278, 0.9054], ["Al", 0.4714, 0.5547, 0.5408], ["O", 0.0242, 0.333, 0.8851], ["O", 0.553, 0.7147, 0.9661], ["O", 0.8154, 0.666, 0.8245], ["Ta", 0.288, 0.319, 0.5244], ["Al", 0.3649, 0.7298, 0.6064], ["O", 0.9334, 0.3987, 0.4559], ["Al", 0.0122, 0.1921, 0.8572], ["O", 0.6632, 0.4948, 0.8451], ["O", 0.5959, 0.9729, 0.8163], ["O", 0.0926, 0.557, 0.6154], ["Ta", 0.9618, 0.2315, 0.5834], ["Al", 0.0464, 0.8822, 0.8837], ["O", 0.9232, 0.8841, 0.7178], ["Al", 0.0273, 0.2655, 0.6875], ["O", 0.987, 0.7853, 0.5857], ["Al", 0.8918, 0.3598, 0.916], ["Ta", 0.7135, 0.9178, 0.5084], ["O", 0.7527, 0.2638, 0.4944], ["O", 0.6483, 0.2013, 0.664], ["O", 0.8567, 0.5553, 0.5342], ["Ta", 0.7304, 0.0894, 0.8254], ["O", 0.4077, 0.4194, 0.5452], ["Al", 0.2136, 0.6461, 0.927], ["Ta", 0.6948, 0.3914, 0.8012], ["O", 0.6105, 0.0399, 0.6035], ["O", 0.6489, 0.2395, 0.8151], ["O", 0.6133, 0.5689, 0.5609], ["O", 0.217, 0.7177, 0.7642], ["O", 0.1002, 0.9863, 0.4951], ["Al", 0.9232, 0.6151, 0.861], ["O", 0.2672, 0.7391, 0.4823], ["O", 0.2587, 0.0249, 0.9367], ["Ta", 0.8266, 0.8114, 0.9295], ["Al", 0.1265, 0.1873, 0.7755], ["O", 0.5, 0.8743, 0.8983], ["O", 0.4488, 0.6636, 0.6437], ["O", 0.9383, 0.09, 0.619], ["Ta", 0.9665, 0.986, 0.6681], ["O", 0.1193, 0.2533, 0.8241], ["O", 0.7882, 0.2192, 0.591], ["O", 0.8585, 0.5045, 0.8919], ["Al", 0.2435, 0.9014, 0.6373], ["O", 0.6979, 0.0824, 0.8802], ["O", 0.5634, 0.8888, 0.5381], ["Ta", 0.9791, 0.9075, 0.7822], ["O", 0.4324, 0.6866, 0.7169], ["Al", 0.8602, 0.8612, 0.5814], ["O", 0.7661, 0.7781, 0.5492], ["Al", 0.9353, 0.4149, 0.7446], ["Ta", 0.1982, 0.0341, 0.5406], ["Ta", 0.4, 0.7938, 0.5043], ["O", 0.8219, 0.9238, 0.6309], ["O", 0.1556, 0.3658, 0.6839], ["O", 0.0578, 0.8657, 0.8288], ["O", 0.8728, 0.3022, 0.7049], ["O", 0.6349, 0.5428, 0.7712], ["Ta", 0.7261, 0.1989, 0.713], ["O", 0.1073, 0.5986, 0.4535], ["O", 0.0875, 0.8899, 0.6534], ["Al", 0.3993, 0.4318, 0.9196], ["O", 0.0694, 0.1479, 0.5528], ["Al", 0.5378, 0.9096, 0.5926], ["O", 0.8534, 0.8935, 0.4661], ["O", 0.1391, 0.646, 0.9771], ["O", 0.9066, 0.3766, 0.9715], ["O", 0.8851, 0.182, 0.9235], ["Al", 0.7276, 0.1796, 0.9217], ["O", 0.2138, 0.4749, 0.7976], ["O", 0.6501, 0.044, 0.47], ["O", 0.7094, 0.5066, 0.4802], ["O", 0.324, 0.4775, 0.6405], ["O", 0.5215, 0.5301, 0.9036], ["O", 0.7013, 0.7273, 0.8984], ["O", 0.3164, 0.1587, 0.5343], ["O", 0.0674, 0.044, 0.7716], ["O", 0.3193, 0.9166, 0.5308], ["Al", 0.5909, 0.9288, 0.7602], ["O", 0.0637, 0.5135, 0.7408], ["O", 0.1744, 0.292, 0.4837], ["O", 0.3003, 0.5161, 0.9498], ["O", 0.1353, 0.5562, 0.8919], ["Al", 0.0023, 0.0801, 0.9324], ["O", 0.6685, 0.7904, 0.7718], ["O", 0.3727, 0.3747, 0.4672], ["Al", 0.4211, 0.5457, 0.6793], ["Ta", 0.5335, 0.7036, 0.9114], ["O", 0.2987, 0.3964, 0.8769], ["O", 0.6709, 0.0813, 0.7515], ["Ta", 0.1755, 0.4258, 0.6258], ["O", 0.2213, 0.7481, 0.6214], ["O", 0.4857, 0.6092, 0.4896], ["Ta", 0.6612, 0.6725, 0.8104], ["O", 0.1686, 0.8083, 0.9084], ["O", 0.3655, 0.8733, 0.9763], ["O", 0.6144, 0.8063, 0.6243], ["Ta", 0.1524, 0.43, 0.8551], ["Al", 0.0696, 0.7145, 0.6217], ["O", 0.6855, 0.758, 0.4795], ["Ta", 0.3366, 0.8032, 0.7383], ["O", 0.8376, 0.5349, 0.7237]]}, "definitions": "The barrier for holes is the channel's valence edge less the insulator's, and that for electrons is the insulator's conduction edge less the channel's. By our own rule, the glass's valence edge passes over one filled level for every 20 anions, which in oxides usually puts it 0.2 to 0.7 eV under the highest, and with nitrogen can put it further. Its conduction edge passes over up to as many empty levels that are spread over fewer than ten atoms.", "run_times": ["r²SCAN and HSE06 on the channel's crystal in our DFT code (8 atoms): 46 s on 16 vCPUs (Intel Xeon).", "melt, quench and vibrations of the glass with PET-MAD, 6 runs (108 atoms): 1,697 to 1,790 s each on 4 vCPUs (AMD EPYC).", "r²SCAN relaxation of the glass in our DFT code, 6 runs (108 atoms): 125 to 575 s each on 16 vCPUs (AMD EPYC).", "levels of the glass in our DFT code, once with HSE06 and twice with dielectric-dependent PBE0, 6 runs (108 atoms): 189 to 618 s each on 16 vCPUs (AMD EPYC, Intel Xeon).", "melt and quench of the insulator on the channel with PET-MAD, 10 runs (238 atoms): 614 to 1,431 s each on 16 vCPUs (AMD EPYC, Intel Xeon).", "r²SCAN relaxation of the stack in our DFT code, 10 runs (238 atoms): 242 to 661 s each on 16 vCPUs (AMD EPYC, Intel Xeon)."]}